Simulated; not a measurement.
{"formula": "Ag2ReCl6", "space_group": "R-3", "property": "relaxed structure and formation energy", "method": {"name": "r²SCAN+rVV10", "program": "dft", "known_error": "On layered crystals in our tests, it missed measured formation enthalpies by 0.08 eV per atom and volumes by 1.9% on average. Its competing phases and elements may have used any of our builds. Put on one zero, their energies agreed within 0.13 meV per atom in nine of ten, but about one magnetic run in fifty ended in another state."}, "notes": ["The values with spin–orbit coupling rest on a further run, with no atom moved and the spins started along c. All the others leave it out.", "The hull is built from a list of measured and predicted phases of these elements, in the same method. Most of those were relaxed by a learned potential and then loosely by DFT, which in a few left the potential's cell as it was.", "In our tests the cohesive energies of 22 transition metals missed by 0.4 eV per atom on average, and a compound carries its elements' errors in proportion.", "The formation energy is relative to fcc Ag, hcp Re and Cl₂ molecules.", "Its gap is called direct or indirect in the zone of the magnetic cell, which is twice as large as the crystal's primitive cell and folds its bands.", "Without a U, the gap in r²SCAN+rVV10 of a compound with moments on an open d shell can be several times too narrow.", "With spin–orbit coupling a gap in r²SCAN+rVV10 is usually too narrow, so it needn't be nearer the real one than the gap without.", "The magnetic orders were compared without spin–orbit coupling, which is strong on Re, and can change which is lowest.", "r²SCAN+rVV10 can choose the wrong magnetic order, or give one to a crystal that really has none."], "caution": "Some of these results are doubtful; see the notes after them.", "structure": {"cell": {"a": 6.497, "c": 16.615}, "sites": [["Ag", "6c", 0, 0, 0.2372], ["Re", "3a", 0, 0, 0], ["Cl", "18f", 0.0142, 0.399, 0.7485]], "relaxed_in": "r²SCAN+rVV10", "before_relaxation": {"source": "a measured one from the Crystallography Open Database", "space_group": "R-3", "cell": {"a": 6.573, "c": 16.731}, "sites": [["Ag", "6c", 0, 0, 0.2657], ["Re", "3a", 0, 0, 0], ["Cl", "18f", 0.0205, 0.4004, 0.7479]]}}, "values": {"formation_energy_eV_per_atom": -0.827, "energy_above_hull_meV_per_atom": 0, "cohesive_energy_eV_per_atom": 3.3, "band_gap_eV": 1.46, "gap_is_direct": false, "least_direct_gap_eV": 1.62, "density_g_per_cm3": 5.04, "volume_Å3_per_atom": 22.5, "magnetic_order": "antiferromagnetic", "kind_of_order_is_decided_in_this_method": true, "net_moment_μB_per_formula_unit": 0.0, "formation_energy_with_spin_orbit_eV_per_atom": -0.818, "band_gap_with_spin_orbit_eV": 1.32, "dimensions_of_bonding": 2, "is_polar": false, "nearest_neighbours_Å": {"Re–Cl": 2.36, "Ag–Cl": 2.56}, "neighbours": {"Ag": "6 Cl (3 at 2.56 and 3 at 3.22 Å) [3 more Cl at 3.61 Å]", "Re": "6 Cl at 2.36 Å [ReCl₆ octahedron]", "Cl": "1 Re at 2.36 Å and 2 Ag at 2.56 and 3.22 Å"}, "shortest_distances_of_other_pairs_Å": {"Ag–Re": 3.94}, "lowest_mixture_of_other_formulas": [{"formula": "ReCl4", "space_group": "P2/c", "share_of_atoms": 0.556, "formation_energy_eV_per_atom": -0.897, "structure_is_from": "the Materials Project"}, {"formula": "AgCl", "space_group": "Fm-3m", "share_of_atoms": 0.444, "formation_energy_eV_per_atom": -0.673, "structure_is_from": "the Materials Project"}], "energy_above_that_mixture_meV_per_atom": -30}, "measured": ["Measured at an unlisted temperature: a = 6.573 Å and c = 16.731 Å (Martínez-Lillo et al., Crystal Growth & Design, 2006; COD 4508861). The relaxed volume is 3.0% smaller. In the measured cell, the relaxed fractional coordinates put the farthest atom 0.48 Å from its measured place.", "Measured: volume 23.19 Å³/atom (293 K, diffraction)."], "notes_on_the_results": {"notes": ["DFT reaches this structure both by itself and after a learned potential has taken the relaxation's first steps. No distortion of lower symmetry was looked for, except any that an order of spins or orbitals brings, so the crystal may be unstable against one.", "The crystal's relaxation moved far from the starting structure.", "Through its 6 Cl, Ag shares a face with 1 Re, edges with 3 Ag, and corners with 3 Re. Through its 6 Cl, Re shares faces with 2 Ag, and corners with 6 Ag.", "The strongest bonds, judged by their lengths, form layers, and the shortest contact between those is Ag–Cl at 3.22 Å.", "Another structure of this formula, one from the Materials Project in space group R-3 too, lies 1 meV per atom above the crystal, which counts as a tie, and has nearly the same volume.", "In its magnetic order, a distortion strains the crystal by up to 0.4% and shifts atoms by up to 0.02 Å, which is averaged out in the structure that is given."]}, "run_times": {"relaxation_and_ground_state": ["r²SCAN+rVV10 single point, 4 runs (9 atoms): from 5 s (50 k-points, spin-polarised) to 8 s (4×4×4 k-mesh, spin-polarised, light settings) on 4 vCPUs (AMD EPYC), summing to 24 s.", "r²SCAN+rVV10 single point, 4 runs (18 atoms, 32 k-points, spin-polarised, light settings): 5 to 11 s each on 16 vCPUs (AMD EPYC), summing to 36 s.", "r²SCAN+rVV10 relaxation, 4 runs (spin-polarised): from 13 s (9 atoms, 6×6×6 k-mesh, 2 steps) to 34 s (18 atoms, 108 k-points, 5 steps) on 16 vCPUs (AMD EPYC), summing to 81 s.", "r²SCAN+rVV10 relaxation (9 atoms, 3×3×3 k-mesh, spin-polarised, 5 steps): 13 s on 4 vCPUs (AMD EPYC).", "r²SCAN+rVV10 single point with band energies, 4 runs (18 atoms, spin-polarised): from 10 s (18 k-points, bands at 11 k-points) to 38 s (108 k-points, bands at 114 k-points) on 16 vCPUs (AMD EPYC), summing to 1.7 min.", "r²SCAN+rVV10+SOC single point with band energies, 2 runs (18 atoms, 18 k-points): 1.8 min (bands at 11 k-points) and 19 min (with a search for the band edges over many further k-points) on 16 vCPUs (AMD EPYC).", "Together these used 6.5 vCPU-hours."]}}